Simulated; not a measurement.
{"formula": "NaReF8", "space_group": "P4/nmm", "property": "relaxed structure and formation energy", "method": {"name": "r²SCAN", "program": "dft", "known_error": "On oxides and halides in our tests, it missed measured formation enthalpies by 0.07 eV per atom and volumes by 1% on average. Its competing phases and elements may have used any of our builds. Put on one zero, their energies agreed within 0.13 meV per atom in nine of ten, but about one magnetic run in fifty ended in another state."}, "notes": ["A learned potential took the relaxation's first steps, and DFT finished it. No distortion of lower symmetry was looked for, except any that an order of spins or orbitals brings, so the crystal may be unstable against one.", "The values with spin–orbit coupling rest on a further run, with no atom moved. All the others leave it out.", "The hull is built from a list of measured and predicted phases of these elements, in the same method. Most of those were relaxed by a learned potential and then loosely by DFT, which in a few left the potential's cell as it was.", "In our tests the cohesive energies of 22 transition metals missed by 0.4 eV per atom on average, and a compound carries its elements' errors in proportion.", "A label such as F1 counts that element's sites, in the structure's order.", "The formation energy is relative to bcc Na, hcp Re and F₂ molecules.", "Our list of phases has no other structure of this formula, so none was compared.", "The gap of a halide in r²SCAN is typically 25 to 35% too narrow, by our tests."], "values": {"formation_energy_eV_per_atom": -2.383, "energy_above_hull_meV_per_atom": 4, "cohesive_energy_eV_per_atom": 3.95, "band_gap_eV": 2.14, "gap_is_direct": false, "least_direct_gap_eV": 2.18, "density_g_per_cm3": 4.96, "volume_Å3_per_atom": 12.09, "magnetic_order": "none", "formation_energy_with_spin_orbit_eV_per_atom": -2.375, "band_gap_with_spin_orbit_eV": 2.13, "least_direct_gap_with_spin_orbit_eV": 2.17, "dimensions_of_bonding": 3, "is_polar": false, "nearest_neighbours_Å": {"Re–F": 1.89, "Na–F": 2.68}, "neighbours": {"Na": "12 F (4 at 2.68 and 8 at 2.82 Å)", "Re": "8 F (4 at 1.89 and 4 at 1.90 Å) [ReF₈ square antiprism]", "F1": "1 Re at 1.89 Å and 1 Na at 2.68 Å", "F2": "1 Re at 1.90 Å and 2 Na at 2.82 Å"}, "lowest_mixture_of_other_formulas": [{"formula": "ReF7", "space_group": "P-1", "share_of_atoms": 0.8, "formation_energy_eV_per_atom": -2.246, "structure_is_from": "the Materials Project"}, {"formula": "NaF", "space_group": "Fm-3m", "share_of_atoms": 0.2, "formation_energy_eV_per_atom": -2.951, "structure_is_from": "the Materials Project"}], "energy_above_that_mixture_meV_per_atom": 4}, "structure": {"origin_choice": 2, "cell": {"a": 7.096, "c": 4.804}, "sites": [["Na", "2a", 0.75, 0.25, 0], ["Re", "2c", 0.25, 0.25, 0.4062], ["F", "8i", 0.25, 0.0241, 0.6149], ["F", "8j", 0.0921, 0.0921, 0.1872]], "relaxed_in": "r²SCAN", "before_relaxation": {"source": "a guess, made by putting other elements into another crystal's structure, and relaxing or resizing it with learned potentials", "space_group": "P4/nmm", "origin_choice": 2, "cell": {"a": 7.062, "c": 4.764}, "sites": [["Na", "2a", 0.75, 0.25, 0], ["Re", "2c", 0.25, 0.25, 0.4161], ["F", "8i", 0.25, 0.0228, 0.6264], ["F", "8j", 0.0913, 0.0913, 0.1961]]}}, "notes_on_the_results": {"notes": ["Through its 12 F, Na shares edges with 4 Na and 4 Re, and corners with 4 Re. Through its 8 F, Re shares edges with 4 Na, and corners with 4 Na.", "The relaxed crystal is itself among the listed phases, one built by analogy with a form of CsReF₈.", "No moments survive from a start with parallel spins.", "The band gap is indirect, from Z to Γ. The least direct gap lies at Γ."]}, "run_times": {"relaxation_and_ground_state": ["The learned potential PET-MAD, first guess at the structure, which DFT may not use (20 atoms): 10 s on 4 vCPUs (Intel Xeon).", "r²SCAN single point, 2 runs (20 atoms): 7 s (24 k-points) and 18 s (48 k-points, spin-polarised) on 4 vCPUs (Intel Xeon).", "r²SCAN relaxation (20 atoms, 48 k-points, 8 steps): 24 s on 4 vCPUs (Intel Xeon).", "r²SCAN relaxation (20 atoms, 160 k-points, 2 steps): 9 s on 16 vCPUs (Intel Xeon).", "r²SCAN single point with band energies, 2 runs (20 atoms, 48 k-points): 10 s (bands at 6 k-points) and 16 s (bands at 34 k-points) on 4 vCPUs (Intel Xeon).", "r²SCAN+SOC single point with band energies (20 atoms, 24 k-points, bands at 10 k-points): 19 s on 16 vCPUs (Intel Xeon).", "Together these used 13 vCPU-minutes."]}}